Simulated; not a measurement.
{"formula": "CaMg2Pd2As2", "space_group": "R-3m", "property": "orbital make-up of the electronic states", "method": {"name": "r²SCAN, with Löwdin's projections of the states", "program": "our DFT code", "known_error": "In our tests on 61 crystals, our DFT code and VASP agreed within 0.05 eV on a centre and 1 point on a share nine times in ten, but another choice of orbitals often changes a share by 10 to 60% of itself, and typically moves a centre by 0.1 eV, or by 0.3 for an early metal's d and 0.7 for a metal's p."}, "notes": ["Our DFT code projects the states on free atoms' orbitals, made orthogonal by Löwdin's method, and our own script averages over energy, so counts and shares are approximate.", "A shell's centre is the mean energy of the middle 80% of its filled states, over all its element's atoms, and its marks are the means around their 10% and 90% points. Its count includes its share of the bonds, so a formally empty shell has one too.", "Energies are from the Fermi level, and states are counted down to −12 eV, or −17 for As 4s and As 4p. A shell may have gaps between its marks, so its centre is a mean and needn't be a level. Weight in a distant band can pull a mark far out, and the centre too.", "Densities of states are of both spins, and are converged to about 5%, except beside narrow peaks and in dips. Those at the Fermi level are averaged over about 0.1 eV, so beside a steep edge they take in its tail.", "The rest of the states lies in shells that aren't named, such as most elements' outer s, or in no orbital, as between the atoms. Most metals' empty p shells aren't projected on, so their neighbours' counts and shares take in part of that weight.", "The empty d shell of Ca is projected on for the shares, and not for the counts.", "The d shell of Ca is wide enough to take in part of the neighbours' states, so its weight at the Fermi level can be too high."], "values": {"filled_shells": {"Pd 4d": {"electrons_per_atom": 9.5, "centre_eV": -3.31, "lower_mark_eV": -5.1, "upper_mark_eV": -1.7}, "As 4s": {"electrons_per_atom": 1.7, "centre_eV": -11.62, "lower_mark_eV": -12.2, "upper_mark_eV": -6.5}, "As 4p": {"electrons_per_atom": 4.4, "centre_eV": -3.61, "lower_mark_eV": -5.9, "upper_mark_eV": -1.1}}, "states_at_the_fermi_level_per_eV_per_atom": 0.21, "mean_states_per_eV_per_atom_in_ranges_from_the_fermi_level": {"−1.5 to 0 eV": 0.39, "−0.3 to 0 eV": 0.22, "0 to 0.3 eV": 0.19, "0 to 1.5 eV": 0.23}, "shares_at_the_fermi_level_percent": {"As 4p": 31, "Pd 4d": 18, "Ca 3d": 17, "As 4s": 2, "the rest": 32}, "states_at_the_fermi_level_per_eV_per_atom_of_its_element": {"Ca 3d": 0.25, "Pd 4d": 0.13, "As 4s": 0.016, "As 4p": 0.23}}, "structure": {"cell": {"a": 4.384, "c": 23.654}, "sites": [["Ca", "3a", 0, 0, 0], ["Mg", "6c", 0, 0, 0.1368], ["Pd", "6c", 0, 0, 0.4328], ["As", "6c", 0, 0, 0.2547]], "relaxed_in": "r²SCAN", "starting_structure": "a calculated one from the Alexandria database"}, "ground_state": {"method": "r²SCAN", "program": "our DFT code", "energy_above_hull_meV_per_atom": 115, "magnetic_order": "none"}, "notes_on_the_results": {"notes": ["Within 1.5 eV of the Fermi level the density of states, per eV and atom and averaged over about 0.1 eV, is highest (0.96) at −1.40 eV. It stays above half of that from −1.83 to −1.07 eV, which reaches beyond those 1.5 eV. Within 1.5 eV of the Fermi level it is lowest (0.16) at +0.55 eV."]}, "run_times": {"this_property": ["Our DFT code, r²SCAN single point with density of states, 2 runs (7 atoms, 10×10×10 k-mesh, 18×18×18 k-mesh for the density of states): 19 s each on 16 vCPUs (AMD EPYC).", "Of these, the runs added for the analysis of the shells (methods run: r²SCAN) used 5.1 vCPU-minutes.", "Of these, the runs added for the analysis of the Fermi level (methods run: r²SCAN) used 5.1 vCPU-minutes.", "A calculation may also rest on runs that weren't added for it."]}}